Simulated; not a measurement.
{"formula": "K3YbSi2O7", "space_group": "P6_3/mcm", "property": "band gap", "method": {"name": "HSE06, without phonons or spin–orbit coupling", "program": "dft", "known_error": "We have no test on such magnets, and in our tests on 44 magnetic insulators of 3d metals HSE06 missed the measured gap by 0.7 eV on average."}, "notes": ["Whether the gap is direct is judged in the zone of the magnetic cell, which is twice as large as the crystal's primitive cell and folds its bands.", "Spin–orbit coupling, which is left out, splits a partly filled f shell, and may change this gap markedly.", "The remaining notes are on the crystal's structure and ground state.", "r²SCAN binds trivalent Yb too weakly, by about 0.6 eV for each Yb atom beyond its usual error, and divalent YbCl₂ by 0.4, in our tests against measurement. It also puts Yb's filled 4f levels too high, which narrows the gap of a compound of divalent Yb or closes it.", "r²SCAN can choose the wrong magnetic order, or give one to a crystal that really has none."], "caution": "The crystal's structure or ground state is in some doubt; see the notes after the results.", "structure": {"cell": {"a": 9.793, "c": 14.242}, "sites": [["K", "2b", 0, 0, 0], ["K", "4c", "1/3", "2/3", 0.25], ["K", "12k", 0.3322, 0, 0.0912], ["Yb", "2a", 0, 0, 0.25], ["Yb", "4d", "1/3", "2/3", 0], ["Si", "12k", 0.3421, 0, 0.6424], ["O", "6g", 0.5902, 0, 0.25], ["O", "12k", 0.1768, 0, 0.6484], ["O", "24l", 0.1563, 0.4782, 0.5908]], "relaxed_in": "r²SCAN", "starting_structure": "a measured one from the Crystallography Open Database"}, "values": {"band_gap_eV": 4.55, "gap_type": "direct", "least_direct_gap_eV": 4.55, "band_gap_with_spin_orbit_eV": null}, "ground_state": {"method": "r²SCAN", "program": "dft", "energy_above_hull_meV_per_atom": 0, "band_gap_eV": 0.74, "band_gap_with_spin_orbit_eV": 0.53, "magnetic_order": "antiferromagnetic", "kind_of_order_is_decided_in_this_method": false}, "notes_on_the_results": {"notes": ["HSE06 with spin–orbit coupling isn't set up here for magnets. The change that the coupling makes in r²SCAN would leave a gap of 4.34 eV, but what it does to this partly filled shell there needn't hold in HSE06.", "The remaining notes are on the crystal's structure and ground state.", "The magnetic order is undecided, since the states that were compared may fill their orbitals differently.", "The ground state's band edges weren't searched for again with spin–orbit coupling, so its gap with that may be too wide."]}, "run_times": {"this_property": ["HSE06 single point with band energies (156 atoms, 2 k-points, bands at 2 k-points, spin-polarised): 9.4 h on 32 vCPUs (Intel Xeon)."]}}